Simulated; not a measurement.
{"formula": "GeP", "space_group": "R3m", "property": "band gap", "method": {"name": "HSE06, without phonons or spin–orbit coupling, but for the values that name the coupling", "program": "dft", "known_error": "In our tests on 27 semiconductors to which it gave under 1 eV, HSE06 missed the measured gap by 0.2 eV on average."}, "notes": ["The change that spin–orbit coupling makes to the gap is from HSE06 made self-consistent with it.", "Coordinates of k are in the reciprocal axes of the conventional cell."], "caution": "The crystal's structure or ground state is in some doubt; see the notes after the results.", "values": {"band_gap_eV": 0.44, "gap_type": "indirect", "valence_top_at": "zone-boundary point k = (0, 0, 1.5)", "conduction_bottom_at": "zone-boundary point k = (0, 0.5, 1)", "least_direct_gap_eV": 1.73, "least_direct_gap_at": "zone-boundary point k = (0, 0, 1.5)", "band_gap_with_spin_orbit_eV": 0.43, "least_direct_gap_with_spin_orbit_eV": 1.73}, "measured": ["Measured on GeP (C2/m): band gap 0.9 eV."], "structure": {"cell": {"a": 3.618, "c": 23.206}, "sites": [["Ge", "3a", 0, 0, 0], ["Ge", "3a", 0, 0, 0.1061], ["P", "3a", 0, 0, 0.2881], ["P", "3a", 0, 0, 0.4847]], "relaxed_in": "r²SCAN+rVV10", "starting_structure": "a calculated one from the Alexandria database"}, "ground_state": {"method": "r²SCAN+rVV10", "program": "dft", "energy_above_hull_meV_per_atom": 8, "band_gap_eV": 0.0, "magnetic_order": "none"}, "notes_on_the_results": {"notes": ["The remaining notes are on the crystal's structure and ground state.", "The crystal lies 8 meV per atom above another structure of this formula, a measured one (COD 1562070) in space group C2/m.", "The ground state's bands, in r²SCAN+rVV10, touch or overlap only slightly, and that functional can close a real gap."]}, "run_times": {"this_property": ["HSE06 single point (4 atoms, 256 k-points): 10 s on 16 vCPUs (AMD EPYC).", "r²SCAN+SOC single point with band energies (4 atoms, 196 k-points, with a search for the band edges over many further k-points): 6 s on 16 vCPUs (AMD EPYC).", "HSE06+SOC single point (4 atoms, 256 k-points): 63 s on 16 vCPUs (AMD EPYC).", "r²SCAN single point, 3 runs (4 atoms): from 4 s (100 k-points) to 15 s (2,700 k-points) on 4 vCPUs (AMD EPYC), summing to 25 s.", "r²SCAN single point with band energies, 2 runs (4 atoms, 338 k-points): 6 s (bands at 8 k-points) and 11 s (bands at 157 k-points) on 4 vCPUs (AMD EPYC).", "r²SCAN single point with band energies (4 atoms, 338 k-points, bands at 1,031 k-points): 11 s on 16 vCPUs (AMD EPYC).", "Together these used 27 vCPU-minutes."]}}